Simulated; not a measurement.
{"formula": "RbPtPaSe3", "space_group": "Cmcm", "property": "electric field gradients and quadrupole couplings", "method": {"name": "r²SCAN+rVV10", "program": "dft", "known_error": "In our tests on 74 crystals, 83 quadrupole couplings of various elements lay typically 10% from the measured ones, and within 25% four times in five, though small ones can be far off."}, "notes": ["The gradients are for atoms at rest. Vzz is the tensor's principal value of largest size. A coupling is the size of eQVzz/h, for the isotope's tabulated quadrupole moment Q (Stone, IAEA, INDC(NDS)-0833, 2021). A site's number counts its element's sites in the structure's order.", "Spin–orbit coupling is left out, which can move the gradients at and beside Pt and Pa. In our tests it moved some heavy elements' by next to nothing, and Bi's in Bi₂Se₃ by over half.", "The remaining notes are on the crystal's structure and ground state.", "Few compounds of Pa have been made, so a missing competing phase is likelier than usual.", "The ground state's two gaps alone don't show whether spin–orbit coupling has inverted the bands.", "With spin–orbit coupling a gap in r²SCAN+rVV10 is usually too narrow, unless the bands are inverted, so it needn't be nearer the real one than the gap without."], "caution": "Some of these results are doubtful; see the notes after them.", "structure": {"cell": {"a": 4.059, "b": 15.236, "c": 10.317}, "sites": [["Rb", "4c", 0, 0.2501, 0.25], ["Pt", "4c", 0, 0.5288, 0.25], ["Pa", "4a", 0, 0, 0], ["Se", "4c", 0, 0.9285, 0.25], ["Se", "8f", 0, 0.3735, 0.5519]], "relaxed_in": "r²SCAN+rVV10", "starting_structure": "a calculated one from the Alexandria database"}, "values": {"sites": {"Rb": {"Vzz_1e21_V_per_m2": 2.0, "asymmetry": 0.9, "Vzz_axis": "along a", "isotope": "87Rb", "quadrupole_coupling_size_MHz": 6.44, "highest_NQR_line_MHz": 3.63}, "Pt": {"Vzz_1e21_V_per_m2": null}, "Pa": {"Vzz_1e21_V_per_m2": null}, "Se1": {"Vzz_1e21_V_per_m2": 15.1, "asymmetry": 0.8}, "Se2": {"Vzz_1e21_V_per_m2": 16.5, "asymmetry": 0.12}}}, "ground_state": {"method": "r²SCAN+rVV10", "program": "dft", "energy_above_hull_meV_per_atom": 10, "magnetic_order": "none"}, "notes_on_the_results": {"notes": ["In 10²¹ V/m², Vzz comes out as +4.06 (asymmetry 0.99) at Pt. That isn't given as a value, since it's what is left of large parts that cancel, on which our codes have disagreed.", "In 10²¹ V/m², Vzz comes out as +18.1 (asymmetry 0.25) at Pa. That isn't given as a value, since the f shell may be partly filled, and this calculation can't be relied on for which of its orbitals are filled.", "Where the asymmetry is near 1, Vzz's sign and axis say little.", "The remaining notes are on the crystal's structure and ground state.", "In r²SCAN+rVV10, a gap as narrow as this crystal's is often half the real one, or less."]}, "run_times": {"this_property": ["r²SCAN+rVV10 single point with electric field gradients (12 atoms, 120 k-points): 60 s on 4 vCPUs (Intel Xeon)."]}}